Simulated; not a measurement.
{"formula": "Rb2NaHfOF5", "space_group": "I4mm", "property": "effective masses", "method": {"name": "r²SCAN without spin–orbit coupling or phonons, as the bare bands' conductivity masses, averaged over each edge's carriers at 300 K", "program": "The DFT code and BoltzTraP2 26.3.1", "known_error": "We have no test on bands as narrow as its holes', whose masses depend strongly on the functional, and whose real carriers often hop as small polarons, while in our tests the electrons' masses of 12 semiconductors were 8% off HSE06's."}, "notes": ["A carrier's mass is the harmonic mean over directions.", "The distance to the next band is the least at one k-point, among the states within 0.1 eV of the edge.", "The remaining notes are on the crystal's structure and ground state.", "The gap of a halide in r²SCAN is typically 25 to 35% too narrow, by our tests."], "values": {"electron_mass_mₑ": 0.52, "electron_masses_by_direction_mₑ": {"in the ab plane": 0.53, "along c": 0.49}, "electron_density_of_states_mass_mₑ": 0.51, "effective_density_of_conduction_states_at_300_K_per_cm3": 9.2e+18, "conduction_bottom_at": "Γ", "distance_to_the_next_conduction_band_eV": 0.4, "hole_mass_mₑ": 5.1, "hole_masses_by_direction_mₑ": {"in the ab plane": 3.9, "along c": 13}, "hole_density_of_states_mass_mₑ": 9.7, "effective_density_of_valence_states_at_300_K_per_cm3": 7.5e+20, "valence_top_at": "Γ", "distance_to_the_next_valence_band_eV": 0.0}, "structure": {"cell": {"a": 6.106, "c": 8.764}, "sites": [["Rb", "4b", 0, 0.5, 0], ["Na", "2a", 0, 0, 0.238], ["Hf", "2a", 0, 0, 0.7627], ["O", "2a", 0, 0, 0.975], ["F", "2a", 0, 0, 0.5114], ["F", "8c", 0.2356, 0.2356, 0.7387]], "relaxed_in": "r²SCAN", "starting_structure": "a calculated one from the Alexandria database"}, "ground_state": {"method": "r²SCAN", "program": "dft", "energy_above_hull_meV_per_atom": 17, "magnetic_order": "none"}, "notes_on_the_results": {"notes": ["Two bands meet at the valence top, to within 5 meV."]}, "run_times": {"this_property": ["r²SCAN single point with band energies, 2 runs (10 atoms, 75 k-points): 14 s (bands at 105 k-points) and 17 s (bands at 40 k-points) on 4 vCPUs.", "r²SCAN single point with band energies, 3 runs (10 atoms, 75 k-points): from 13 s (bands at 167 k-points) to 32 s (bands at 320 k-points) on 16 vCPUs (Intel Xeon), summing to 66 s.", "BoltzTraP2, band interpolation and Boltzmann transport (10 atoms, 5 bands, 288 irreducible k-points): 5 s on 4 vCPUs (Intel Xeon).", "Together these used 20 vCPU-minutes."]}}